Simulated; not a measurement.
{"material": "Cr(110) on NaCl(001) (rock salt structure)", "family": "metal films on oxides and halides", "design": {"metal": "Cr(110)", "substrate": "NaCl(001)"}, "interface": "Cr(110) on NaCl(001) (rock salt structure)", "metal_structure": "bcc", "model": "A clean film on a clean face, at 0 K. It is strained to a common cell with at least six of its atoms to a layer, and never to a smaller one or a multiple of that, even where the two lattices match, so it usually meets the face at many different sites. The work of adhesion is the work to part them, or twice the metal's surface energy if that is less. The contact angle follows from it by the Young–Dupré equation.", "method": "r²SCAN+rVV10 with PAW at 450 eV, in our DFT code. The learned potential PET-MAD searched for the face's reconstruction and the film's placing, and DFT relaxed the lowest that it found, with the ceramic's lower half held and the film's outer layers rigid. There is no dipole correction. Each material's crystal and surface energy, and an insulator's band edges, were calculated once beforehand, and aren't among this design's timed runs.", "check_against_measurements": {"summary": "The work of adhesion was compared with published wetting, mostly read at second hand (Harding 1970, Ogino 1973, Li 1992, Gladkikh 2015, and others). Nearly all is of liquid drops, whose works were divided by 0.78, the median ratio of the liquids' measured tensions to the calculated surface energies. On 46 pairs, changes were 0.73 J/m² off, against 0.84 for predicting none, but changes of substrate alone were no better than predicting none, and Fe, Co and Ni on silica came out about 1 J/m² too low. So the least change is supported only for a change of metal. A single contact angle, fitted to all pairs, does better, at 0.60. Pairs that reacted in the laboratory were left out, though some are allowed here, such as Ti on MgO. The angle was not scored, and the height and the barrier are unchecked. Three pairs that were found later, on Y₂O₃ and BaTiO₃, were missed by 0.4 to 0.6 J/m², and leave those figures nearly as they are. Only 16 of the listed crystals were compared, so the rest are unchecked, as are films of Sb, Bi and compounds.", "properties": {"work of adhesion": {"bar": "missed, with an error in a change of 0.73 J/m² where at most 0.45 was allowed, and 73% of signs right where 80% were needed", "least_change_taken_as_resolved": "0.8 J/m²"}}, "failed": {"a work of adhesion's change between two substrates": "an error in a change of 0.68 J/m², against a bar of 0.45 and 0.60 for predicting no change"}}, "known_limit": "The work to part is the strained film's, while the metal's surface energy is the unstrained one. The contact angle, the cap on the work of adhesion and any interface energy therefore mix the two, and may be biased where the strain changes the film's area by over 5%, as it does in this cell. The size of that bias wasn't calculated.", "warnings": ["This method makes chromium far too magnetic, with 2.4 to 2.8 μB inside test films and a lattice constant of 2.945 Å in our DFT code, and 2.7 μB and 2.950 Å for the crystal in VASP, against a measured 0.62 μB and 2.884 Å (as quoted by Harris-Lee et al. 2021, arXiv:2103.02532). Held nonmagnetic, in cells of other strains, its surface energy was a quarter higher, and its work to part about 0.1 J/m² higher on three oxides and 1.0 higher on one nitride. So its values needn't be real chromium's.", "The pair was screened for reactions by a potential with no spin, which can miss this metal's."], "caution": "Some of these results are doubtful; see the notes after them.", "work_of_adhesion_J_per_m2": 0.47, "work_to_part_J_per_m2": 0.47, "work_to_part_before_sides_relax_J_per_m2": 0.67, "work_to_part_by_PET_MAD_J_per_m2": 0.12, "given_back_as_sides_relax_J_per_m2": {"film": 0.04, "ceramic": 0.16}, "contact_angle_degrees": 148, "metal_surface_energy_J_per_m2": 3.13, "ceramic_surface_energy_mean_of_both_faces_J_per_m2": 0.27, "first_layer_above_highest_ceramic_atom_angstrom": 2.15, "first_layer_to_nearest_ceramic_atom": {"Cr–Na": {"least_angstrom": 3.02, "mean_angstrom": 3.34, "film_atoms": 8, "film_atoms_near_the_least": 5, "near_means_within_angstrom": 0.35}, "Cr–Cl": {"least_angstrom": 2.55, "mean_angstrom": 3.1, "film_atoms": 8, "film_atoms_near_the_least": 3, "near_means_within_angstrom": 0.35}}, "in_the_top_angstrom_of_a_cell_of_the_bare_face": "1 Cl and 1 Na", "area_angstrom2": 46.5, "film_principal_strains": [0.0025, -0.0548], "angle_as_laid_between_film_shortest_in_plane_bond_and_face_shortest_repeat_degrees": 11.3, "k_mesh": [5, 3, 1], "electron_barrier_with_HSE06_edges_eV": 1.86, "ceramic_HSE06_gap_on_its_mesh_eV": 6.65, "barrier_range_over_the_middle_atoms_eV": 0.57, "barrier_definition": "The bulk's HSE06 conduction edge, lined up on the electrostatic potential at the slab's middle atoms, less the slab's r²SCAN+rVV10 Fermi level. The range is the span of those atoms' line-ups. That span is between single sites of a thin, relaxed slab, and isn't the mean's error. In 173 test designs the innermost atoms alone moved the mean by at most about 0.25 eV.", "bulk_HSE06_and_r2SCAN_edges_seconds_on_16_CPUs": 3, "structure_relaxed_by_PET_MAD": {"cell_angstrom": [[3.937, 3.937, 0.0], [-7.873, 3.937, 0.0], [0.0, 0.0, 25.644]], "elements": ["Na", "Na", "Na", "Cl", "Cl", "Cl", "Na", "Na", "Na", "Cl", "Cl", "Cl", "Na", "Na", "Na", "Cl", "Cl", "Cl", "Cr", "Cr", "Cr", "Cr", "Cr", "Cr", "Cr", "Cr", "Cr", "Cr", "Cr", "Cr", "Cr", "Cr", "Cr", "Cr", "Cr", "Cr", "Cr", "Cr", "Cr", "Cr", "Cr", "Cr", "Cr", "Cr", "Cr", "Cr", "Cr", "Cr", "Cr", "Cr"], "positions_angstrom": [[-1.966, 5.905, 5.595], [-5.903, 5.905, 5.595], [-1.966, 1.969, 5.595], [-3.935, 3.937, 5.5], [-7.872, 3.937, 5.5], [0.001, 3.937, 5.5], [-3.937, 3.937, 8.342], [0.0, 0.0, 8.342], [-0.0, 3.937, 8.342], [-1.968, 5.905, 8.342], [1.968, 1.968, 8.342], [-1.968, 1.968, 8.342], [-1.973, 5.893, 11.215], [-6.045, 6.049, 11.189], [-1.82, 1.808, 11.256], [-4.114, 4.108, 12.164], [-7.781, 3.852, 11.007], [-0.081, 4.012, 11.113], [-0.64, 6.574, 14.12], [-3.616, 9.495, 14.225], [1.301, 8.506, 14.121], [-5.568, 7.541, 14.228], [-0.227, 4.153, 14.01], [-3.208, 7.136, 14.211], [1.816, 6.048, 14.314], [-1.207, 9.076, 14.134], [0.786, 5.104, 16.093], [-2.15, 8.042, 16.091], [2.765, 7.082, 16.093], [-4.109, 6.081, 16.09], [-1.654, 5.588, 16.062], [-4.61, 8.542, 16.126], [0.298, 7.571, 16.108], [-2.658, 10.528, 16.08], [-0.68, 6.576, 18.061], [-3.632, 9.528, 18.061], [1.288, 8.544, 18.061], [-5.601, 7.56, 18.061], [-0.188, 4.115, 18.061], [-3.14, 7.068, 18.061], [1.78, 6.084, 18.061], [-1.172, 9.036, 18.061], [0.796, 5.1, 20.143], [-2.156, 8.052, 20.143], [2.765, 7.068, 20.143], [-4.124, 6.084, 20.143], [-1.664, 5.592, 20.144], [-4.617, 8.544, 20.144], [0.304, 7.56, 20.144], [-2.648, 10.512, 20.144]]}, "structure_relaxed_by_DFT": {"cell_angstrom": [[3.937, 3.937, 0.0], [-7.873, 3.937, 0.0], [0.0, 0.0, 25.644]], "elements": ["Na", "Na", "Na", "Cl", "Cl", "Cl", "Na", "Na", "Na", "Cl", "Cl", "Cl", "Na", "Na", "Na", "Cl", "Cl", "Cl", "Cr", "Cr", "Cr", "Cr", "Cr", "Cr", "Cr", "Cr", "Cr", "Cr", "Cr", "Cr", "Cr", "Cr", "Cr", "Cr", "Cr", "Cr", "Cr", "Cr", "Cr", "Cr", "Cr", "Cr", "Cr", "Cr", "Cr", "Cr", "Cr", "Cr", "Cr", "Cr"], "positions_angstrom": [[-1.966, 5.905, 5.595], [-5.903, 5.905, 5.595], [-1.966, 1.969, 5.595], [-3.935, 3.937, 5.5], [-7.872, 3.937, 5.5], [0.001, 3.937, 5.5], [-3.937, 3.937, 8.342], [0.0, 0.0, 8.342], [0.0, 3.937, 8.342], [-1.968, 5.905, 8.342], [1.968, 1.968, 8.342], [-1.968, 1.968, 8.342], [-1.977, 5.91, 11.149], [-6.052, 6.052, 11.138], [-1.845, 1.841, 11.214], [-4.126, 4.122, 11.941], [-7.794, 3.857, 10.988], [-0.092, 4.025, 11.022], [-0.621, 6.563, 14.054], [-3.634, 9.527, 14.137], [1.305, 8.488, 14.053], [-5.597, 7.565, 14.137], [-0.19, 4.121, 13.958], [-3.126, 7.056, 14.09], [1.808, 6.059, 14.205], [-1.199, 9.066, 14.06], [0.789, 5.097, 16.2], [-2.143, 8.041, 16.183], [2.77, 7.078, 16.199], [-4.111, 6.073, 16.182], [-1.651, 5.582, 16.157], [-4.605, 8.536, 16.222], [0.306, 7.562, 16.198], [-2.64, 10.508, 16.183], [-0.674, 6.573, 18.295], [-3.626, 9.525, 18.295], [1.295, 8.541, 18.295], [-5.594, 7.557, 18.295], [-0.182, 4.112, 18.295], [-3.134, 7.065, 18.295], [1.787, 6.08, 18.295], [-1.166, 9.033, 18.295], [0.802, 5.096, 20.378], [-2.15, 8.049, 20.378], [2.771, 7.065, 20.378], [-4.118, 6.08, 20.378], [-1.658, 5.588, 20.378], [-4.61, 8.541, 20.378], [0.31, 7.557, 20.378], [-2.642, 10.509, 20.378]]}, "notes_on_the_results": {"warnings": ["The ceramic's top, from which the height is taken, is at its highest Cl, and 0.78 Å above the bare face's. Of the atoms in its outer 1 Å, 1 of 3 Cl has risen by 0.78 Å, 1 of 3 Na has risen by 0.13 Å and 2 of 3 Cl have sunk by 0.14 to 0.17 Å. The rest have kept their heights within 0.1 Å."]}, "run_times": ["search of a film's placings with PET-MAD (50 atoms): 74 s on 16 vCPUs (Intel Xeon).", "r²SCAN+rVV10 relaxation of a slab in our DFT code, 6 runs (18 to 50 atoms): 22 to 206 s each on 16 vCPUs (AMD EPYC, Intel Xeon).", "r²SCAN+rVV10 levels of a slab in our DFT code (50 atoms): 72 s on 16 vCPUs (AMD EPYC)."]}